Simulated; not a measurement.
{"formula": "Nb3TeI7", "space_group": "P3m1", "property": "point defect", "of": {"defect": "Nb vacancy"}, "method": {"name": "r²SCAN+rVV10 supercell at one k-point, searched from several starting structures in PBEsol, corrected for its size, and set against HSE06's band edges", "program": "VASP 6.6.1, with our DFT code for the band edges and the permittivity, and pydefect 0.10.1 for the correction"}, "notes": ["Charges from +3 to −3 were calculated, in a supercell of 55 atoms whose images lie 10.3 Å apart. There, at one mean-value k-point, away from Γ, VASP relaxed 14 defect structures with PBEsol, and then, with r²SCAN+rVV10, the best at each charge that the defect held. A relaxation stops, often at its first step in the second functional, once it is predicted to gain under 4 meV more in the first or 8 meV in the second, and that gain is counted. One that runs out of steps may have up to 50 meV left. The size correction (after Kumagai and Oba) uses a static permittivity of 7.4 to 11.0 by axis.", "Two or more of the vacancy's holes can bond the anions around it in many ways, and the search began from few of those. In our tests on cations' vacancies a wider one lowered some states by over 1 eV, and changed the stable charges of 25 of 38, mostly by adding a positive one low in the gap. So at the charges that hold that many holes the energy may be too high, and a stable charge or a level may be missing or wrong."], "caution": "Some of these results are doubtful; see the notes after them.", "structure": {"cell": {"a": 7.67, "c": 6.949}, "sites": [["Nb", "3d", 0.132, 0.868, 0], ["Te", "1a", 0, 0, 0.2971], ["I", "1b", "1/3", "2/3", 0.7865], ["I", "3d", 0.5012, 0.4988, 0.2229], ["I", "3d", 0.8309, 0.1691, 0.7363]], "relaxed_in": "r²SCAN+rVV10", "starting_structure": "a calculated one from the Materials Project"}, "values": {"host_band_gap_eV": 1.17, "stable_charges": [0, -1], "further_charges_may_be_stable": true, "transition_levels": [{"charges": "0/-1", "above_valence_band_eV": null, "below_conduction_band_eV": null}], "formation_energy_with_fermi_level_at_valence_band_top_eV": {"0": null, "-1": 3.24, "-2": 4.55}, "formation_energy_with_fermi_level_in_mid_gap_eV": 2.66, "growth_for_these_energies": {"chemical_potentials_from_elements_at_0_K_eV": {"Nb": 0.0}, "in_equilibrium_with": ["solid Nb₇Te₆ from the Materials Project", "solid Nb₃Te from the Materials Project"]}}, "ground_state": {"method": "r²SCAN+rVV10", "program": "our DFT code", "energy_above_hull_meV_per_atom": 0, "magnetic_order": "none"}, "notes_on_the_results": {"notes": ["Aligned by the mean electrostatic potential, HSE06's valence-band top lies 0.32 eV below r²SCAN+rVV10's, and its conduction-band bottom 0.24 eV above r²SCAN+rVV10's, whose gap is 0.61 eV with the supercell's settings. These values leave out spin–orbit coupling, which narrows the ground state's gap by 0.07 eV. Unless it is said below, a deep level stays put while those edges move, so its depth changes by that edge's shift.", "The level (0/−1) isn't settled: at a charge of 0, no state was found that holds its hole, but with a calculated band mass of 2.5 free-electron masses that would be bound too tightly for a hydrogen-like model. It isn't known whether the defect can turn positive.", "At a charge of −1, its nearest Te (at first 2.71 Å away) moves about 0.25 Å inwards, its 5 nearest I (at first 2.75 to 3.06 Å away) move by up to 0.2 Å outwards and 0.1 Å inwards, and its 2 nearest Nb (at first 3.04 Å away) move about 0.1 Å outwards.", "By these energies the crystal can't form from I₂ at 1000 K and 1 bar (−1.06 eV for I), so the growth that needs the least of that gas is taken, whether or not it is the best.", "These further numbers aren't settled. With a calculated band mass of 2.5 free-electron masses, a hydrogen-like model would bind the hole at a charge of 0 by roughly 0.37 eV, though it doesn't hold for so tight an orbit.", "These numbers aren't settled, and are only for information. With the Fermi level at the valence-band top, the formation energy came out at 2.99 eV or less at a charge of 0. A bound isn't a run's energy, but that of the next charge with a weakly bound carrier added.", "With the Fermi level at the valence-band top, the formation energy is 6.65 eV at a charge of −3. By these runs that charge is never stable, and in a larger cell the defect may not keep it.", "The remaining notes are on the crystal's structure and ground state.", "At its size, the gap in r²SCAN+rVV10 is typically 20 to 40% too narrow, by our tests, and can be under half the real one."], "on_the_method": {"known_error": "This sort of defect wasn't checked systematically, but donors' levels deeper than 0.1 eV were 0.4 eV from measured ones on average, and anion vacancies' 0.6 eV; formation energies were 0.5 eV off for Schottky and Frenkel pairs, nearly all in halides, and a like calculation of neutral oxygen vacancies was 0.8 eV off."}}, "run_times": {"this_property": ["Our DFT code, r²SCAN single point, 2 runs (11 atoms): 13 s (36 k-points) and 23 s (150 k-points) on 4 vCPUs (AMD EPYC).", "Our DFT code, r²SCAN single point with band energies (11 atoms, 80 k-points, bands at 51 k-points): 15 s on 16 vCPUs (AMD EPYC).", "Our DFT code, r²SCAN single point with band energies (11 atoms, 80 k-points, bands at 10 k-points): 17 s on 4 vCPUs (AMD EPYC).", "Our DFT code, HSE06 single point (11 atoms, 48 k-points): 76 s on 16 vCPUs (Intel Xeon).", "Our DFT code, r²SCAN single point with band energies (11 atoms, 80 k-points, bands at 4 k-points): 14 s on 4 vCPUs (Intel Xeon).", "Our DFT code, r²SCAN DFPT Γ-point phonons, permittivity and Born charges with their ground state (11 atoms, 150 k-points, further k-points of its own for the field's response): 2.4 min on 16 vCPUs (Intel Xeon).", "pydefect, finite-size charge corrections, 15 runs: 2 to 3 s each on 4 vCPUs (AMD EPYC), summing to 33 s.", "Its runs, timed or not, include those on the perfect crystal, and any on an element, but not those behind its hull of competing phases."]}}